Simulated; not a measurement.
{"formula": "Sr2Rh4Ga3Sn", "space_group": "P-4m2", "property": "orbital make-up of the electronic states", "method": {"name": "r²SCAN, with Löwdin's projections of the states", "program": "our DFT code", "known_error": "In our tests on 61 crystals, our DFT code and VASP agreed within 0.05 eV on a centre and 1 point on a share nine times in ten, but another choice of orbitals often changes a share by 10 to 60% of itself, and typically moves a centre by 0.1 eV, or by 0.3 for an early metal's d and 0.7 for a metal's p."}, "notes": ["Our DFT code projects the states on free atoms' orbitals, made orthogonal by Löwdin's method, and our own script averages over energy, so counts and shares are approximate.", "A shell's centre is the mean energy of the middle 80% of its filled states, over all its element's atoms, and its marks are the means around their 10% and 90% points. Its count includes its share of the bonds, so a formally empty shell has one too.", "Energies are from the Fermi level, and states are counted down to −12 eV, or −17 for Ga 4s, Ga 4p, Sn 5s and Sn 5p. A shell may have gaps between its marks, so its centre is a mean and needn't be a level. Weight in a distant band can pull a mark far out, and the centre too.", "Densities of states are of both spins, and are converged to about 5%, except beside narrow peaks and in dips. Those at the Fermi level are averaged over about 0.1 eV, so beside a steep edge they take in its tail.", "The rest of the states lies in shells that aren't named, such as most elements' outer s, or in no orbital, as between the atoms. Most metals' empty p shells aren't projected on, so their neighbours' counts and shares take in part of that weight.", "The empty d shell of Sr is projected on for the shares, and not for the counts.", "The d shell of Sr is wide enough to take in part of the neighbours' states, so its weight at the Fermi level can be too high.", "These states are calculated without spin–orbit coupling, which would split Sn 5p."], "structure": {"cell": {"a": 4.404, "c": 10.199}, "sites": [["Sr", "2g", 0, 0.5, 0.2331], ["Rh", "1a", 0, 0, 0], ["Rh", "1b", 0.5, 0.5, 0], ["Rh", "2g", 0, 0.5, 0.6341], ["Ga", "1c", 0.5, 0.5, 0.5], ["Ga", "2g", 0, 0.5, 0.8848], ["Sn", "1d", 0, 0, 0.5]], "relaxed_in": "r²SCAN", "starting_structure": "a calculated one from the Alexandria database"}, "values": {"filled_shells": {"Rh 4d": {"electrons_per_atom": 8.6, "centre_eV": -2.25, "lower_mark_eV": -3.9, "upper_mark_eV": -1.1}, "Ga 4s": {"electrons_per_atom": 1.3, "centre_eV": -6.59, "lower_mark_eV": -7.9, "upper_mark_eV": -2.8}, "Ga 4p": {"electrons_per_atom": 2.2, "centre_eV": -2.75, "lower_mark_eV": -5.1, "upper_mark_eV": -0.6}, "Sn 5s": {"electrons_per_atom": 1.4, "centre_eV": -7.91, "lower_mark_eV": -9.5, "upper_mark_eV": -3.1}, "Sn 5p": {"electrons_per_atom": 2.6, "centre_eV": -3.37, "lower_mark_eV": -6.4, "upper_mark_eV": -0.7}}, "states_at_the_fermi_level_per_eV_per_atom": 0.5, "mean_states_per_eV_per_atom_in_ranges_from_the_fermi_level": {"−1.5 to 0 eV": 0.61, "−0.3 to 0 eV": 0.44, "0 to 0.3 eV": 0.44, "0 to 1.5 eV": 0.46}, "shares_at_the_fermi_level_percent": {"Rh 4d": 37, "Ga 4p": 27, "Sr 4d": 14, "Sn 5p": 9, "Ga 4s": 4, "Sn 5s": 1, "the rest": 8}, "states_at_the_fermi_level_per_eV_per_atom_of_its_element": {"Sr 4d": 0.34, "Rh 4d": 0.47, "Ga 4s": 0.065, "Ga 4p": 0.45, "Sn 5s": 0.066, "Sn 5p": 0.47}}, "ground_state": {"method": "r²SCAN", "program": "our DFT code", "energy_above_hull_meV_per_atom": 49, "magnetic_order": "none"}, "notes_on_the_results": {"notes": ["Within 1.5 eV of the Fermi level the density of states, per eV and atom and averaged over about 0.1 eV, is highest (1.50) at the lower end of that range. Within 1.5 eV of the Fermi level it is lowest (0.32) at +0.65 eV."]}, "run_times": {"this_property": ["Our DFT code, r²SCAN single point with density of states, 2 runs (10 atoms, 256 k-points, 1,575-point k-mesh for the density of states): 35 to 38 s each on 16 vCPUs (AMD EPYC).", "Of these, the runs added for the analysis of the shells (methods run: r²SCAN) used 10 vCPU-minutes.", "Of these, the runs added for the analysis of the Fermi level (methods run: r²SCAN) used 9.3 vCPU-minutes.", "A calculation may also rest on runs that weren't added for it."]}}